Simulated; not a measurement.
{"formula": "KF", "space_group": "Fm-3m", "property": "the electronic and static permittivities, Born charges and optical vibrations at Γ", "method": {"name": "a repeat of the dielectric response, starting from the crystal as relaxed in r²SCAN", "program": "VASP 6.6.1", "run_in": "r²SCAN", "the_first_calculation_was_run_in": "r²SCAN", "as_run": ["VASP calculated the response to a field from finite fields, and the vibrations at Γ from displacements in r²SCAN, for the crystal as our DFT code relaxed it."], "by_quantity": ["birefringence: r²SCAN, of the electrons alone, at long wavelengths; in size", "refractive index: r²SCAN, of the electrons alone, at long wavelengths"], "the_first_calculation_in_general": "Perturbation theory gives the electronic permittivity and, except in most magnets, the Born charges. Where it can't take the ground state's functional, another stands in. Harmonic vibrations give the ions' part. Against measurements, r²SCAN's electronic permittivity was typically 5% off (HSE06's 2%), at worst 31% high or 66% low, and the top frequency 3%. Across 120 crystals, r²SCAN's static permittivity was typically 4% off below 20, and 21% above. Our DFT code gives the electrons' response and force constants. A repeat uses VASP. Our own scripts take slopes where runs give only forces or Berry phases, impose symmetry and sum rules, find the modes, and apply Gonze and Lee's formulas.", "caveats": ["VASP's response to a field is on a fixed k-mesh, and unlike our DFT code's has no test of its own error."]}, "notes": ["VASP calculated the response to a field from finite fields, and the vibrations at Γ from displacements in r²SCAN, for the crystal as our DFT code relaxed it.", "VASP's response to a field is on a fixed k-mesh, and unlike our DFT code's has no test of its own error. We set its finite fields up to 2.5 times as strong as those from which VASP warns of tunnelling."], "values": {"electronic_permittivity": 1.93, "static_permittivity": 5.4, "refractive_index": 1.391, "birefringence": 0, "lowest_optical_vibration_at_Γ_in_cm⁻¹": 191, "highest_vibration_at_Γ_without_the_longitudinal_shift_in_cm⁻¹": 191, "highest_vibration_at_Γ_with_the_longitudinal_shift_in_cm⁻¹": 321}, "structure": {"cell": {"a": 5.318}, "sites": [["K", "4a", 0, 0, 0], ["F", "4b", 0.5, 0.5, 0.5]], "relaxed_in": "r²SCAN", "starting_structure": "a measured one from the Crystallography Open Database"}, "notes_on_the_results": {"notes": ["Electronic permittivity ε∞, with the ions held: 1.93. Well below the gap and above the vibrations, the mean gives a refractive index of 1.391.", "Born charges in e, as means over directions: K +1.12, F −1.12.", "Static permittivity, with the ions free and the cell held: 5.43. The ions' part comes from the vibration at 191 cm⁻¹, whose kinetic energy is 67% F and 33% K.", "Optical vibrations at Γ, without the longitudinal shift, in cm⁻¹: 191* (×3). Those marked * are infrared-active. With the field that a long polar wave brings, the highest frequency in any direction is 321 cm⁻¹."]}, "run_times": {"this_calculation": ["VASP, r²SCAN finite-field permittivity and Born charges with their ground state (2 atoms, 5×5×5 k-mesh): 4.7 min on 16 vCPUs (Intel Xeon).", "VASP, r²SCAN forces in one displaced cell for Γ phonons, 2 runs (2 atoms, 6×6×6 k-mesh): 14 to 17 s each on 16 vCPUs.", "Together these used 83 vCPU-minutes."]}}